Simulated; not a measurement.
{"formula": "Hf2CrPd", "space_group": "P4/mmm", "property": "optical response and colour of a metal", "method": {"name": "r²SCAN", "program": "our DFT code", "known_error": "In our tests on 21 metals, its reflectance near 633 nm missed the measured one by 4 percentage points in the median, but by 19 to 28 in copper, TiN and AuAl₂, and in an earlier test by 38 in VN."}, "notes": ["The spectrum is that of independent particles, without local fields or spin–orbit coupling. The free electrons' damping isn't calculated, but taken as 0.1 eV. The transitions between bands are smeared by 0.1 eV, and their lifetimes, which would smooth peaks and dips, are left out.", "A reflectance is a flat surface's at normal incidence, and the colour is that of its mirror reflection in daylight. They and ε are means over polarisations. The film is free-standing and has that mean ε, and the sunlight is AM1.5G. The sphere is far smaller than the wavelength, and a value for a range is a mean over photon energy.", "These are the figures of the magnetic order that is given, and can change much with that order. The plasma energy and colour can be far off if the moments are false.", "The lowest plasmon is taken as the first energy at which ε₁ rises through zero with an ε₂ under 2, or under 5 if that zero is sharp. The strongest peak of energy loss can lie far higher. Over 8 eV ε₁ often grazes zero, so the plasmon can be many eV wide, and another zero could have counted. Its energy hasn't been tested against measurement.", "The remaining notes are on the crystal's structure and ground state.", "r²SCAN puts the magnetic metals Cr, Fe and Co too low in energy beside many of their compounds, so one that has been made can seem unstable, most of all where that element is among its competing phases.", "r²SCAN can give a metal moments that are too large, or that the real one lacks, and can choose the wrong order."], "values": {"unscreened_plasma_energy_of_free_electrons_eV": 4.67, "least_unscreened_plasma_energy_over_polarisations_eV": 4.61, "polarisation_of_plasmon_and_onset": "none, as they are those of the mean ε", "lowest_plasmon_eV": 13.21, "interband_onset_eV": null, "reflectance_percent": {"450 nm": 48, "550 nm": 52, "633 nm": 55, "650 nm": 55}, "permittivity_at_633_nm": {"ε1": -1.5, "ε2": 21}, "interband_ε2": {"0.5 eV": 51, "0.75 eV": 36, "1 eV": 30, "1.25 eV": 26, "1.5 eV": 24, "2 eV": 20, "3 eV": 14, "5 eV": 10}, "plasmonic_quality_−ε1/ε2_at_633_nm": 0.07, "colour_CIELAB": {"L*": 77, "a*": 1, "b*": 4, "C*": 4}, "sunlight_absorbed_by_an_opaque_piece_percent": 43, "daylight_through_a_10_nm_film_percent": 25, "width_of_hyperbolic_range_eV": 0.0, "absorption_of_a_small_sphere_in_water_um2_per_um3": {"400 to 700 nm": 15, "700 to 1350 nm": 5.5}, "mean_interband_ε2_from_800_to_2500_nm": 32}, "structure": {"cell": {"a": 3.216, "c": 6.716}, "sites": [["Hf", "2g", 0, 0, 0.2394], ["Cr", "1c", 0.5, 0.5, 0], ["Pd", "1d", 0.5, 0.5, 0.5]], "relaxed_in": "r²SCAN", "starting_structure": "a calculated one from the Alexandria database"}, "ground_state": {"method": "r²SCAN", "program": "our DFT code", "energy_above_hull_meV_per_atom": 97, "magnetic_order": "ferromagnetic"}, "repeats": [{"of": "a metal's optical spectrum", "report": ["Where the record gives no value, any figure that this repeat has for it isn't a value either.", "Optical spectrum by independent particles, in VASP with r²SCAN, on the structure that r²SCAN relaxed in our DFT code, without local fields or spin–orbit coupling. It takes from our DFT code what the highest bands add to ε₁. The free electrons' damping isn't calculated, but taken as 0.1 eV. VASP smears the transitions by 0.25 eV, against 0.1 in our DFT code, so more of the lowest ones' absorption can show at 0.5 eV.", "The free electrons' plasma energy is 4.58 eV. The mean ε₁ first rises through zero at 2.51 eV, but with an ε₂ of 16 that is too damped to count as a plasmon. The lowest zero that is sharp, or has little loss, is the plasmon at 14.45 eV.", "The transitions between bands give a mean ε₂ of 52 at 0.5 eV, 30 at 1 eV, 20 at 2 eV, 14 at 3 eV and 10 at 5 eV. It is already over 1 at 0.3 eV, the lowest energy that is looked at, so no onset is given. A clear window, in which it stays under 1 just above the plasmon, is looked for only where the plasmon lies under 5 eV.", "At 633 nm (1.96 eV) the mean ε is −0.50 + 20i, so that −ε₁/ε₂ is 0.02, and a flat surface reflects 54%, as a mean over polarisations. By axis, ε is −2.0 + 22i across c and 2.5 + 17i along c. By axis it reflects 57% across c and 48% along c, a contrast of 9 points.", "It reflects 48% at 450 nm, 52% at 550 nm and 54% at 650 nm. In daylight that is a lightness L* of 77, with a* = 0 (red is positive and green negative) and b* = 4 (yellow is positive and blue negative), for a chroma of 4.", "An opaque piece absorbs 43% of sunlight (AM1.5G), and a free film 10 nm thick, with its ε averaged over directions, would pass 25% of daylight.", "A sphere of it in water, far smaller than the wavelength, has a cross-section for absorption, in μm² for each μm³, of 15 from 400 to 700 nm and 5.5 from 700 to 1350 nm, as means over photon energy. It has no strong, clear peak between 0.5 and 5 eV, but rises to 49 by 5 eV. The sphere's plasmon needs ε₁ near −3.5 and a small ε₂.", "From 800 to 2500 nm the transitions between bands give a mean ε₂ of 33. Within that range their ε₂ is 52 at 0.5 eV, 38 at 0.75 eV, 30 at 1 eV, 27 at 1.25 eV and 24 at 1.5 eV.", "From 1.76 eV to 2.88 eV, ε₁ is negative for one polarisation and positive for another, and that is the widest of several such stretches. But to count as hyperbolic it has to be larger in size than ε₂ in both, and no such range is 0.05 eV wide. Within that stretch it comes nearest at 2.14 eV, where ε is −2.2 + 19i across c and 3.1 + 17i along c.", "These values are from the mean of the spectra on several k-meshes, whose plasma energies are 4.6, 4.6 and 4.6 eV."]}], "notes_on_the_results": {"notes": ["The free electrons' plasma energy is 4.67 eV (4.6 across c and 4.8 along c). The mean ε₁ first rises through zero at 1.58 eV, but with an ε₂ of 23 that is too damped to count as a plasmon. The lowest zero that is sharp, or has little loss, is the plasmon at 13.21 eV.", "The mean ε₂ of the transitions between bands is already over 1 at 0.3 eV, the lowest energy that is looked at, so no onset is given. A clear window, in which it stays under 1 just above the plasmon, is looked for only where the plasmon lies under 5 eV.", "At 633 nm, by axis, ε is −4.0 + 23i across c and 3.4 + 17i along c. Depending on the polarisation, it reflects 59% across c and 48% along c, a contrast of 11 points.", "The absorption of a small sphere of it in water has no strong, clear peak between 0.5 and 5 eV, but rises to 49 μm² per μm³ by 5 eV. The sphere's plasmon needs ε₁ near −3.5 and a small ε₂.", "From 1.45 eV to 2.88 eV, ε₁ is negative for one polarisation and positive for another, and that is the widest of several such stretches. But to count as hyperbolic it has to be larger in size than ε₂ in both, and no such range is 0.05 eV wide. Within that stretch it comes nearest at 2.00 eV, where ε is −4.1 + 21i across c and 3.2 + 17i along c."]}, "run_times": {"this_property": ["Our DFT code, r²SCAN single point with independent-particle optics (4 atoms, 3,072 k-points, 1,536-point k-mesh for the optics, 86 bands, k·p interpolation between the k-points, spin-polarised): 2.8 min on 4 vCPUs (AMD EPYC)."]}}